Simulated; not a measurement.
{"formula": "TiNiSi", "space_group": "Pnma", "property": "dilute substitutional solute", "of": {"solute": "Zn"}, "method": {"name": "r²SCAN supercell, relaxed in a fixed cell and corrected for its strain", "program": "dft", "known_error": "In pure non-magnetic metals, plain r²SCAN missed 22 measured heats of solution by 0.13 eV on average and up to 0.5, 32 changes of volume by 0.6 Å³ and up to 3.8, with transition metals' the worst, and 18 bindings with a vacancy by 0.07 eV and up to 0.2, and all three heats at saturation were 0.3 to 0.7 eV too high; no compound was checked."}, "notes": ["One atom of Zn took the place of one of Si or Ni or Ti in a supercell of 48 atoms that repeats every 9.3 Å, and the atoms were relaxed in the fixed cell. Each of three unlike sites was calculated."], "caution": "The crystal's structure or ground state is in some doubt; see the notes after the results.", "values": {"replaces": "Si", "heat_of_solution_from_its_element_eV": 0.39, "chemical_potential_of_the_replaced_atom_for_that_heat_from_its_element_eV": -1.8, "replaces_at_saturation": "Ni", "heat_of_solution_at_saturation_eV": 0.48, "change_of_volume_Å3_per_solute_atom": 2.4}, "structure": {"cell": {"a": 6.128, "b": 3.642, "c": 6.967}, "sites": [["Ti", "4c", 0.0218, 0.25, 0.1814], ["Ni", "4c", 0.1401, 0.25, 0.5603], ["Si", "4c", 0.2667, 0.25, 0.8787]], "relaxed_in": "r²SCAN", "starting_structure": "a measured one from the Crystallography Open Database"}, "ground_state": {"method": "r²SCAN", "program": "dft", "energy_above_hull_meV_per_atom": 0, "magnetic_order": "none"}, "notes_on_the_results": {"notes": ["Its heat of solution on Si is 0.39 eV, counted from hcp Zn (space group P6_3/mmc). That is for the growth of the host that favours the solute most, with a chemical potential, counted from the element at 0 K, of −1.80 eV for Si, in equilibrium with solid TiNi from the Materials Project. The heat would be 0.47 eV on Ni and 0.93 eV on Ti, in the growth that favours each. So those differences needn't be site preferences. The Zn prefers the site of Si to that of Ni by 0.49 eV where the host is grown poorest in Si, the site of Ni to that of Ti by 0.60 eV where it is poorest in Ni, and the site of Ni to that of Ti by 0.31 eV where it is poorest in Ti. At saturation the heat on Ni is 0.48 eV, with chemical potentials, counted from the elements at 0 K, of −0.02 eV for Zn and −1.01 eV for Ni, in equilibrium with solid Ni₂Zn₁₁ from the Materials Project and solid TiSi from the Materials Project. The higher the heat at saturation, the less dissolves.", "With the Zn on Si, relaxing moves the nearest atoms: 4 Ni by 0.06 Å outwards on average; 5 Ti by 0.02 Å outwards on average. The Zn ends 0.03 Å off the site, and as nearest neighbours has 4 Ni at 2.35 to 2.40 Å and 5 Ti at 2.61 Å. By the cell's stress and the host's bulk modulus, each atom of Zn would swell the crystal by 2.4 Å³, or 19% of a mean atom's volume. The Zn itself has next to no moment. The cell has a net moment of 0.70 μB. The host's largest moments, up to 0.15 μB, are on 1 Ti at 2.6 Å from the solute's site. The heat is that of this magnetic state, though a real metal may screen such moments, and the functional may overstate them.", "On Ni the Zn would change the volume by +4.2 Å³, and has 4 Si at 2.37 to 2.45 Å, 2 Ni at 2.68 Å and 4 Ti at 2.78 to 2.83 Å. On Ti it would change the volume by −0.1 Å³, and has 5 Si at 2.55 to 2.66 Å and 6 Ni at 2.78 to 2.86 Å.", "No site between the atoms was calculated. Each cell was relaxed again after the Zn had been pushed 0.3 Å off its place, so that no symmetry could hold it. That gained no more than 0.02 eV. A lower form may still have been missed. Zero-point motion and the entropy of vibrations are left out.", "The remaining notes are on the crystal's structure and ground state.", "Learned potentials relaxed some other structures of this formula and put them higher, and DFT didn't calculate them, so one may still be lower."]}, "run_times": {"this_property": ["Choice of a supercell: 2 s on 16 vCPUs (Intel Xeon).", "r²SCAN single point (12 atoms, 980 k-points): 22 s on 4 vCPUs (AMD EPYC).", "r²SCAN single point, 8 runs: from 10 s (12 atoms, 980 k-points) to 4.5 min (48 atoms, 245 k-points, spin-polarised) on 16 vCPUs (AMD EPYC), summing to 11 min.", "r²SCAN relaxation in a fixed cell, 10 runs (48 atoms, 3×3×3 k-mesh): from 26 s (4 steps) to 2.1 min (spin-polarised, 5 steps) on 16 vCPUs (AMD EPYC), summing to 7.5 min.", "Together these used 4.9 vCPU-hours.", "Its runs, timed or not, include those on the perfect crystal, but not any shared ones behind its elements' energies and its competing phases."]}}